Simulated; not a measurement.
{"property": "adsorption energy", "adsorbate": "SiCl2", "adsorbate_name": "silicon dichloride", "adsorbate_formula": "Cl2Si", "surface": "bare α-Al₂O₃(0001)", "series": ["Adsorption of SiCl2 on bare oxides, changing the oxide", "Adsorption of SiCl2 on α-Al₂O₃(0001), changing how the surface is ended"], "definition": "The energy of the slab with one adsorbate, less those of the relaxed clean slab and the free adsorbate, so that a negative one means binding. It has no zero-point, thermal or spin–orbit term.", "method": "Plane-wave PAW DFT, with a dipole correction and Gaussian smearing of 0.01 eV, extrapolated to none. r²SCAN+rVV10 relaxed the slabs at a cutoff of 570 eV with the Γ point. rev-vdW-DF2, RPBE-D3, HSE06-D3 and ωB97M-V are self-consistent single points on those structures, at 510 eV (570 for ωB97M-V). D3 is the dftd3 library's, with zero damping for RPBE and Becke–Johnson damping for HSE06. The free adsorbate is in a box, at Γ. The DFT code's cutoffs are the middle of a smooth edge, and its single points have its search for lower electronic states. The slab's runs have no spin, and that with the adsorbate was tested for a magnetic state.", "slab": "The slab was cut from the bulk crystal, with 4 Al–O₃–Al layers, of which the lowest is held. Its back is bare and relaxed. Its cell has 56 Al and 84 O, and one adsorbate on one side, which is 0.73 per nm².", "search": "The learned potential PET-MAD with D3 proposed poses from 80 starts and 24 further moves, and a second search proposed other sites for a product. DFT took a few steps in 17 trials, and went on to relax 5. The search was for the whole molecule, and didn't look for its reactions, whose products may lie much lower. Starts were put in contact, so a barrier may lie between the gas and a structure here.", "known_errors": "Against 25 measured energies of small molecules on bare MgO, TiO₂ and ZnO, r²SCAN+rVV10 passed our check. It missed them by 0.12 eV on average (20% of their mean), always binding too strongly, and changes between like cases by 0.08 eV (23%). The other methods' errors in the energies were 9% in rev-vdW-DF2, 17% in RPBE-D3, 24% in HSE06-D3 and 19% in ωB97M-V. None of those adsorbates split or took the slab's atoms, so this case counts as unchecked. In 76 adsorptions of molecules on silicon and, less often, its oxide and nitride, mostly weak ones, the mean differences from our values corrected to CCSD(T) were 8% (0.05 eV) for r²SCAN+rVV10, 10% for rev-vdW-DF2, 12% for ωB97M-V, 15% for RPBE-D3 and 17% for HSE06-D3. In 70 random cases, two searches that were at least as thorough as this one differed by over 0.05 eV in five (by up to 1.2 eV, or about 50%), and in a sixth only one of them found a minimum with the molecule whole. So a lower structure is missed in a few per cent or more. In 25 cases, 1.3 to 2 times the area moved the energy by 0.02 eV on average (1%), and 0.19 at most. In 27 cases on nine crystalline faces, a slab half as thick again moved it by 0.01 eV on average (1%) and 0.08 at most, but on rutile TiO₂(110) the thickness moved it by up to 0.3 eV (12%).", "outcome": "No start stayed whole when DFT relaxed it, even one that began with no bond to the surface, so there is no value for the whole adsorbate. The rest is for the lowest product of those starts or of the same at other sites, which needn't be the lowest that there is.", "energy_of_that_product_eV": {"r²SCAN+rVV10": -4.17, "rev-vdW-DF2": -3.88, "RPBE-D3": -3.81, "HSE06-D3": -4.34, "ωB97M-V": -4.21}, "agreement": "The 5 functionals agree on the sign. They span 0.53 eV, or 13% of r²SCAN+rVV10's value.", "in_r²SCAN+rVV10": {"geometry": {"about": "A bond here is a distance within 0.4 Å of the sum of two covalent radii, or 0.3 Å with H.", "binding": "It is split into Si (bonded to the surface's O) and 2 × Cl (bonded to the surface's Al). Within the adsorbate 2 Si–Cl bonds opened. Within the slab 2 Al–O bonds formed.", "bonds_to_the_surface": {"adsorbate Cl (which had bonds to 1 Si) to surface Al (which had bonds to 3 O)": {"ang": [2.11, 2.11], "bond_index_ICOBI": [0.88, 0.87]}, "adsorbate Si (which had bonds to 2 Cl) to surface O (which had bonds to 3 Al)": {"ang": [1.81, 1.82, 1.9], "bond_index_ICOBI": [0.6, 0.57, 0.55]}}, "height_of_its_lowest_Si_over_the_outermost_Al_and_O_ang": 1.15, "largest_move_in_the_slab_but_for_H_ang": {"Al": 0.67}, "shortest_distance_to_its_periodic_images_ang": 7.99}, "rVV10's_term_within_the_whole_eV": -0.31, "bader_charges_e": {"net_on_the_adsorbate's_atoms": 0.03, "at_its_closest_bonds_before_and_after": {"adsorbate Cl (which had bonds to 1 Si)": [-0.76, -0.84], "surface Al (which had bonds to 3 O)": [2.55, 2.56], "adsorbate Si (which had bonds to 2 Cl)": [1.51, 1.71], "surface O (which had bonds to 3 Al)": [-1.71, -1.74]}}, "dipole_of_the_free_adsorbate_debye": 0.78, "shift_of_the_vacuum_level_on_adsorption_eV": 1.55, "structure": {"about": "In Å, from the slab's nearest atom, with z along the outward normal.", "cell_ang": [[12.576, 0.0, 0.0], [-6.288, 10.891, 0.0], [0.0, 0.0, 28.0]], "adsorbate": ["Si -1.39 0.32 1.12", "Cl -3.29 2.67 2.70", "Cl 1.47 1.04 2.69"], "nearest_atoms_of_the_slab": ["O 0.00 0.00 0.00", "O -2.43 -0.48 -0.14", "O -1.66 1.82 0.01", "Al 1.46 1.04 0.58", "Al -3.27 2.61 0.59", "Al -1.39 0.50 -1.53", "Al -2.31 -2.22 -0.62", "O -3.43 4.15 -0.16", "O 2.88 0.40 -0.16", "O 1.04 2.55 -0.15", "O -4.41 1.51 -0.14", "O -0.71 -2.68 -0.14", "Al 0.46 -1.60 -0.92", "Al -4.08 -0.01 -0.95", "Al -0.48 3.01 -0.93", "O -1.01 -1.14 -2.23", "O -2.97 0.91 -2.31", "O -0.20 1.60 -2.28"]}}, "orbital_levels_from_the_vacuum_eV": {"about": "A thin slab's edges differ from a thick crystal's, and may be those of either face. An empty level within 1.2 eV of the vacuum is left out.", "r²SCAN+rVV10": {"clean_slab_over_the_whole_zone": {"highest_filled": -6.63, "lowest_empty": -1.29}, "free_adsorbate": {"highest_filled": -6.88, "lowest_empty": -3.58}, "with_the_adsorbate_on_the_mesh": {"highest_filled": -6.43, "lowest_empty": -2.76, "shares_of_those_on_the_adsorbate": [0.75, 0.0]}}, "HSE06": {"clean_slab_over_the_whole_zone": {"highest_filled": -7.37}, "free_adsorbate": {"highest_filled": -7.41, "lowest_empty": -3.29}, "with_the_adsorbate_on_the_mesh": {"highest_filled": -6.92, "lowest_empty": -2.69, "shares_of_those_on_the_adsorbate": [0.76, 0.0]}}}, "runs_below": "They are those on the slab with its adsorbate, and any that ran out of memory. The references' had like inputs, and are left out with their warnings. The first steps were stopped after six on purpose, which the DFT code can call a failure.", "run_times": ["search for poses with the learned potential PET-MAD-S 1.6.0 and D3 (143 atoms): 947 s on 16 vCPUs (Intel Xeon).", "r²SCAN+rVV10 first steps from several poses in the DFT code, 5 runs (143 atoms): 100 to 387 s each on 8 vCPUs (AMD EPYC, Intel Xeon).", "r²SCAN+rVV10 relaxation, 5 runs (143 atoms): 97 to 267 s each on 8 vCPUs (AMD EPYC).", "relaxations with a learned potential, and not DFT (143 atoms): 41 s on one shared H100.", "r²SCAN+rVV10 single point (143 atoms): 156 s on 8 vCPUs (AMD EPYC).", "rev-vdW-DF2 and RPBE single points (143 atoms): 36 s on 8 vCPUs (AMD EPYC).", "HSE06 single point (143 atoms): 12 s on one H200.", "ωB97M-V single point (143 atoms): 16 s on one H200."]}